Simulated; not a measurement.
{"formula": "NaZnSiO3(OH)", "space_group": "P2_12_12_1", "property": "Seebeck coefficient against doping and temperature", "of": {"carriers": "electrons"}, "method": {"name": "Boltzmann equation at a constant relaxation time, on HSE06's bands with spin–orbit coupling, as our own script fitted them to its levels and r²SCAN's", "program": "The DFT code and BoltzTraP2 26.3.1", "known_error": "In our only tests with gaps over 1 eV in r²SCAN, on three oxides and TiCoSb, whose gaps reach 2.2 eV, it fell short of all 14 measured coefficients, typically by a third. Our checks add no k-points between the lines that a note describes, so a value can occasionally be off by several times what they show, above all where many bands cross near an edge, as in a supercell."}, "notes": ["Each mass is that of one parabolic band with as many electrons and the same conductivity or Seebeck coefficient.", "The values without an axis are for grains of all orientations side by side.", "While one sign of carrier conducts, the coefficient depends on how the relaxation time changes with energy, and not on its length. The second set of values has scattering in proportion to the density of states, which in doped crystals missed measurements by more, nearly always falling short, and sometimes had the wrong sign.", "The highest power factor is sought among the dopings of 10¹⁷ to 10²¹ per cm³ that give the coefficient the carriers' own sign, and leave the Fermi level within 0.5 eV of the gap.", "Doping only moves the Fermi level in the static crystal's bands, which is crude at 10²¹ per cm³. Phonon drag and polarons are left out, and whether the crystal can be so doped or so heated isn't calculated.", "The remaining notes are on the crystal's structure and ground state.", "The gap in r²SCAN is typically 20 to 30% too narrow, by our tests."], "values": {"net_doping_per_cm3": [1e+18, 1e+19, 1e+20, 1e+21], "seebeck_coefficient_microvolt_per_K": {"300 K": [-392, -202, -63, null], "600 K": [-482, -287, -116, null], "900 K": [-535, -339, -156, null]}, "seebeck_coefficient_with_scattering_by_density_of_states_microvolt_per_K": {"300 K": [-348, -163, -41, null], "600 K": [-436, -242, -81, null], "900 K": [-487, -292, -116, null]}, "seebeck_coefficient_by_axis_microvolt_per_K": {"a": {"300 K": [-392, -203, -63, null], "600 K": [-482, -287, -116, null], "900 K": [-535, -339, -156, null]}, "b": {"300 K": [null, null, -63, null], "600 K": [-482, -287, -116, null], "900 K": [-535, -338, -156, null]}, "c": {"300 K": [null, null, -63, null], "600 K": [null, null, -116, null], "900 K": [-536, -339, -157, null]}}, "conductivity_over_relaxation_time_1e18_per_ohm_m_s": {"300 K": [null, null, 5.9, null], "600 K": [0.06, 0.6, 5.8, null], "900 K": [0.059, 0.58, 5.7, null]}, "conductivity_over_relaxation_time_by_axis_1e18_per_ohm_m_s": {"a": {"300 K": [0.059, 0.59, 5.7, null], "600 K": [0.058, 0.58, 5.6, null], "900 K": [0.057, 0.57, 5.5, null]}, "b": {"300 K": [null, null, 5.8, null], "600 K": [0.06, 0.59, 5.8, null], "900 K": [0.058, 0.58, 5.7, null]}, "c": {"300 K": [null, null, 6.1, null], "600 K": [null, null, 6.0, null], "900 K": [0.061, 0.6, 5.9, null]}}, "fermi_level_above_the_conduction_band_bottom_eV": {"300 K": [-0.05, 0.02, 0.17, null], "600 K": [-0.16, -0.03, 0.15, null], "900 K": [-0.29, -0.1, 0.13, null]}, "conductivity_mass_in_electron_masses": {"300 K": [null, null, 0.48, null], "600 K": [0.47, 0.47, 0.49, null], "900 K": [0.48, 0.48, 0.49, null]}, "seebeck_mass_in_electron_masses": {"300 K": [0.46, 0.46, 0.46, null], "600 K": [0.46, 0.46, 0.46, null], "900 K": [0.46, 0.46, 0.47, null]}, "highest_power_factor_over_relaxation_time_1e10_W_per_m_K2_s": {"300 K": null, "600 K": 7.8, "900 K": 14}, "doping_at_that_power_factor_per_cm3": {"300 K": null, "600 K": 8e+19, "900 K": 1e+20}, "seebeck_coefficient_at_that_power_factor_microvolt_per_K": {"300 K": null, "600 K": -132, "900 K": -133}, "gap_of_these_bands_eV": 5.38}, "structure": {"cell": {"a": 5.143, "b": 7.648, "c": 9.359}, "sites": [["Na", "4a", 0.0263, 0.2085, 0.3342], ["Zn", "4a", 0.0224, 0.1102, 0.9897], ["H", "4a", 0.0252, 0.2815, 0.6232], ["Si", "4a", 0.0111, 0.4853, 0.8386], ["O", "4a", 0.0815, 0.9625, 0.8263], ["O", "4a", 0.107, 0.1683, 0.5912], ["O", "4a", 0.1321, 0.832, 0.5691], ["O", "4a", 0.1752, 0.5187, 0.3501]], "relaxed_in": "r²SCAN", "starting_structure": "a calculated one from the Materials Project"}, "ground_state": {"method": "r²SCAN", "program": "dft", "energy_above_hull_meV_per_atom": 0, "magnetic_order": "none"}, "notes_on_the_results": {"notes": ["The bands are r²SCAN's, corrected by a fit to HSE06's own levels at 38 k-points. Near the edges the fit misses a point that is left out of it by about 4 meV, on average.", "The bands have a gap of 5.38 eV, against a gap of 4.10 eV in r²SCAN with spin–orbit coupling.", "Within 0.3 eV of their bottom, the conduction bands have minima at Γ (one valley).", "The sums count the calculated bands' states within 1.2 eV of the band edges, with BoltzTraP2's limit on the Fermi function's argument (fd._FD_XMAX) set to 60. For the second set, our script finds the mean squared velocity at each energy in bins of 0.005 meV, on up to eight randomly shifted k-meshes.", "BoltzTraP2 interpolated the bands from 359 k-points that symmetry leaves distinct, and misses further points near the edges by about 1 meV. The crystal's lattice planes lie up to 9.4 Å apart, so each k-point near a band edge was put on a line of 12 across the zone, at right angles to those planes. As a check, the sums were repeated with lines of half as many, and with a Fourier series that is smoother from one line to the next, each time with other random shifts. That changes the given tables of Seebeck coefficients and conductivities by 5% or less, with a coefficient's size taken as at least 86 μV/K and at most 500. Any that it changes by over 5%, or doesn't give, is null, as is an axis's coefficient wherever its conductivity is. So is any mass or power factor that rests on one, or itself changes by over 10%, or whose best doping isn't settled.", "A Seebeck coefficient is also null where the Fermi level would lie over 0.5 eV beyond the gap, which wasn't calculated."]}, "run_times": {"this_property": ["r²SCAN+SOC single point with band energies, 5 runs (32 atoms, 45 k-points): from 50 s (bands at 8 k-points) to 1.8 min (bands at 47 k-points) on 16 vCPUs (Intel Xeon), summing to 5.8 min.", "Gaussian-process model of a hybrid's correction to the bands, 3 runs: 1 to 2 s each on 4 vCPUs (AMD EPYC), summing to 4 s.", "HSE06+SOC single point with band energies, 5 runs (32 atoms, 18 k-points, bands at 6 k-points, light settings): 2.2 to 3.7 min each on 32 vCPUs (Intel Xeon), summing to 15 min.", "r²SCAN+SOC single point with band energies, 4 runs (32 atoms, 45 k-points): from 2.6 min to 3.8 min (both of those: bands at 63 k-points) on 16 vCPUs (Intel Xeon), summing to 13 min.", "BoltzTraP2, band interpolation and Boltzmann transport, 3 runs (32 atoms, 32 bands): from 35 s (359 irreducible k-points) to 39 s (221 irreducible k-points) on 4 vCPUs (AMD EPYC), summing to 1.8 min.", "BoltzTraP2, band interpolation and search for valleys (32 atoms, 32 bands, 114 irreducible k-points): 4 s on 4 vCPUs (AMD EPYC).", "Together these used 13 vCPU-hours."]}}